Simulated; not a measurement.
{"formula": "TiCoPtCu", "space_group": "Pmmm", "property": "orbital make-up of the electronic states", "method": {"name": "r²SCAN, with Löwdin's projections of the states", "program": "our DFT code", "known_error": "In our tests on 61 crystals, our DFT code and VASP agreed within 0.05 eV on a centre and 1 point on a share nine times in ten, but another choice of orbitals often changes a share by 10 to 60% of itself, and typically moves a centre by 0.1 eV, or by 0.3 for an early metal's d and 0.7 for a metal's p."}, "notes": ["Our DFT code projects the states on free atoms' orbitals, made orthogonal by Löwdin's method, and our own script averages over energy, so counts and shares are approximate.", "A shell's centre is the mean energy of the middle 80% of its filled states, over all its element's atoms, and its marks are the means around their 10% and 90% points. Its count includes its share of the bonds, so a formally empty shell has one too.", "Energies are from the Fermi level, and states are counted down to −12 eV, or −17 for Ti 3d. A shell may have gaps between its marks, so its centre is a mean and needn't be a level. Weight in a distant band can pull a mark far out, and the centre too.", "Densities of states are of both spins, and are converged to about 5%, except beside narrow peaks and in dips. Those at the Fermi level are averaged over about 0.1 eV, so beside a steep edge they take in its tail.", "The rest of the states lies in shells that aren't named, such as most elements' outer s, or in no orbital, as between the atoms. Most metals' empty p shells aren't projected on, so their neighbours' counts and shares take in part of that weight.", "These states are calculated without spin–orbit coupling, which would split Pt 5d.", "The remaining notes are on the crystal's structure and ground state.", "r²SCAN puts the magnetic metals Cr, Fe and Co too low in energy beside many of their compounds, so one that has been made can seem unstable, most of all where that element is among its competing phases.", "r²SCAN can give a metal moments that are too large, or that the real one lacks, and can choose the wrong order."], "structure": {"cell": {"a": 3.525, "b": 3.769, "c": 3.915}, "sites": [["Ti", "1a", 0, 0, 0], ["Co", "1f", 0.5, 0.5, 0], ["Pt", "1d", 0.5, 0, 0.5], ["Cu", "1g", 0, 0.5, 0.5]], "relaxed_in": "r²SCAN", "starting_structure": "a calculated one from the Alexandria database"}, "values": {"filled_shells": {"Ti 3d": {"electrons_per_atom": 2.9, "centre_eV": -2.97, "lower_mark_eV": -5.8, "upper_mark_eV": -0.7}, "Co 3d": {"electrons_per_atom": 7.9, "centre_eV": -1.97, "lower_mark_eV": -4.1, "upper_mark_eV": -0.7}, "Pt 5d": {"electrons_per_atom": 9.0, "centre_eV": -4.52, "lower_mark_eV": -6.0, "upper_mark_eV": -2.0}, "Cu 3d": {"electrons_per_atom": 9.7, "centre_eV": -3.55, "lower_mark_eV": -5.2, "upper_mark_eV": -2.2}}, "states_at_the_fermi_level_per_eV_per_atom": 0.27, "mean_states_per_eV_per_atom_in_ranges_from_the_fermi_level": {"−1.5 to 0 eV": 0.84, "−0.3 to 0 eV": 0.22, "0 to 0.3 eV": 0.34, "0 to 1.5 eV": 1.2}, "shares_at_the_fermi_level_percent": {"Ti 3d": 44, "Co 3d": 22, "Cu 3d": 8, "Pt 5d": 6, "the rest": 20}, "states_at_the_fermi_level_per_eV_per_atom_of_its_element": {"Ti 3d": 0.47, "Co 3d": 0.24, "Pt 5d": 0.065, "Cu 3d": 0.082}}, "ground_state": {"method": "r²SCAN", "program": "our DFT code", "energy_above_hull_meV_per_atom": 75, "magnetic_order": "antiferromagnetic"}, "notes_on_the_results": {"notes": ["Within 1.5 eV of the Fermi level the density of states, per eV and atom and averaged over about 0.1 eV, is highest (2.00) at +1.25 eV. It stays above half of that from +0.48 to +1.48 eV. Within 1.5 eV of the Fermi level it is lowest (0.21) at −0.15 eV."]}, "run_times": {"this_property": ["Our DFT code, r²SCAN single point with density of states (8 atoms, 500 k-points, 2,907-point k-mesh for the density of states, spin-polarised): 50 s on 16 vCPUs (AMD EPYC)."]}}